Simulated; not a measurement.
{"formula": "In2TeSe2", "space_group": "I4_1md", "property": "point defect", "of": {"defect": "interstitial Se"}, "method": {"name": "r²SCAN+rVV10 supercell at one k-point, searched from several starting structures in PBEsol, corrected for its size, and set against HSE06's band edges", "program": "VASP 6.6.1, with our DFT code for the band edges and the permittivity, and pydefect 0.10.1 for the correction", "known_error": "This sort of defect wasn't checked systematically, but donors' levels deeper than 0.1 eV were 0.4 eV from measured ones on average, and anion vacancies' 0.6 eV; formation energies were 0.5 eV off for Schottky and Frenkel pairs, nearly all in halides, and a like calculation of neutral oxygen vacancies was 0.8 eV off."}, "notes": ["Charges from 0 to −2 were calculated, in a supercell of 50 atoms whose images lie 11.4 Å apart. There, at one mean-value k-point, away from Γ, VASP relaxed nine defect structures with PBEsol, and then, with r²SCAN+rVV10, the best at each charge that the defect held. A relaxation stops, often at its first step in the second functional, once it is predicted to gain under 4 meV more in the first or 8 meV in the second, and that gain is counted. One that runs out of steps may have up to 50 meV left. The size correction (after Kumagai and Oba) uses a static permittivity of 7.5 to 9.4 by axis.", "Each charge's spin was chosen at a k-point that splits degenerate levels, and in PBEsol unless another came close there, so a higher one may be the true one. Only its likeliest places were calculated, so a lower one may have been missed. Only the nearest neighbours are listed, so longer bonds may be left out.", "The remaining notes are on the crystal's structure and ground state.", "The gap in r²SCAN+rVV10 is typically 20 to 30% too narrow, by our tests.", "With spin–orbit coupling a gap in r²SCAN+rVV10 is usually too narrow, so it needn't be nearer the real one than the gap without."], "values": {"host_band_gap_eV": 2.2, "stable_charges": [0, -2], "further_charges_may_be_stable": true, "transition_levels": [{"charges": "0/-2", "above_valence_band_eV": 1.96, "below_conduction_band_eV": 0.24}], "formation_energy_with_fermi_level_at_valence_band_top_eV": {"0": 0.66, "-1": 2.66, "-2": 4.58}, "formation_energy_with_fermi_level_in_mid_gap_eV": 0.66, "growth_for_these_energies": {"favours_the_defect": "most", "chemical_potentials_from_elements_at_0_K_eV": {"Se": -0.44}, "in_equilibrium_with": ["the phases into which the crystal would decompose, in its place", "solid In₂Te₃ from our own calculations", "solid In₂Se₃ (structure by analogy)", "solid In₂Te₅ from the Materials Project"]}, "opposite_growth": {"chemical_potentials_from_elements_at_0_K_eV": {"Se": -0.7}, "in_equilibrium_with": ["the phases into which the crystal would decompose, in its place", "solid In₂Te₃ from our own calculations", "solid In₂Se₃ (structure by analogy)", "solid In₇Te₁₀ from the Materials Project"], "adds_to_formation_energy_eV": 0.26}, "capture_of_a_carrier": {"charge_before": -2, "captures": "hole", "zero_phonon_line_eV": 1.92, "relaxation_energy_eV": 0.37, "mean_phonon_energy_meV": 13, "huang_rhys_factor": 27.7, "classical_barrier_to_nonradiative_capture_eV": 1.64, "emission_peak_if_radiative_eV": 1.55, "emission_width_at_300_K_eV": 0.33}}, "structure": {"cell": {"a": 7.698, "c": 11.441}, "sites": [["In", "8b", 0, 0.2301, 0], ["Te", "4a", 0, 0, 0.5944], ["Se", "8b", 0, 0.2458, 0.2265]], "relaxed_in": "r²SCAN+rVV10", "starting_structure": "a calculated one, made by putting other elements into a structure from the Materials Project or the Crystallography Open Database and relaxing it with the learned potential PET-OMat"}, "ground_state": {"method": "r²SCAN+rVV10", "program": "our DFT code", "energy_above_hull_meV_per_atom": 9, "magnetic_order": "none"}, "notes_on_the_results": {"notes": ["Aligned by the mean electrostatic potential, HSE06's valence-band top lies 0.25 eV below r²SCAN+rVV10's, and its conduction-band bottom 0.20 eV above r²SCAN+rVV10's, whose gap is 1.76 eV with the supercell's settings. These values leave out spin–orbit coupling, which narrows the ground state's gap by 0.16 eV. Unless it is said below, a deep level stays put while those edges move, so its depth changes by that edge's shift.", "The level (0/−2) takes more than one electron at once, but there the charge −1 lies 0.04 eV higher, so near that a negative U isn't shown.", "At a charge of −2, it has 2 In at 2.64 to 2.67 Å and 1 Te at 2.99 Å, and one Te atom has moved 1.8 Å away from it. At a charge of 0, it has 1 In at 2.55 Å and 1 Te at 2.62 Å, and one Te atom has moved 1.1 Å away from it.", "These energies put the crystal 9 meV per atom above its competing phases of other formulas, which is within the functional's error, so it is taken as level with them, which narrows the chemical potentials' range or fixes them. From its element at 0 K, whatever else that would form, it costs 0.44 eV less.", "At a charge of −2 the defect can capture a hole from the valence-band top, which frees 1.92 eV. The atoms then move, by 6.7 amu^½ Å in mass-weighted distance, and give 0.37 eV to phonons, so the emission peaks at 1.55 eV. Of that relaxation, 0.07 eV is the correction for the cell's size, mostly for the ions' polarisation beyond it. The motion and its forces are only those within the cell. By the forces that set off that motion, the phonons' mean energy is 13 meV, and so the Huang–Rhys factor is 28. That makes the band 0.16 eV wide at half its height in the cold, and 0.33 eV at 300 K. The two states' parabolas cross 1.6 eV up, which is the classical barrier to capture without light. Any error in HSE06's gap passes into these energies. This capture is at the level (−1/−2), 1.92 eV above the valence-band top and 0.28 eV below the conduction-band bottom. That isn't among the levels above, since the state at a charge of −1 misses being stable by 0.04 eV where it comes nearest. In that state, with one unpaired electron and 72% of the atoms' spin on one Se and one Te, it has 2 In at 2.70 Å and 2 Te at 3.02 to 3.26 Å, and one Te atom has moved 1.5 Å away from it. Stiff modes rule the phonons' mean energy, so the Huang–Rhys factor is a lower bound. In our tests in GaN, this method's emission peaks were 0.15 to 0.9 eV too low.", "At a charge of 0 at least one starting structure didn't settle, or rearranged the whole cell, and is left out. No run was made at a positive charge, since the search stops where PBEsol shows no level of the defect's own for more holes, so such a state isn't ruled out. That near the conduction-band bottom, and at so high a charge, (0/−2) may not lie in the gap at all, given the error of the correction for the cell's size."]}, "run_times": {"this_property": ["Our DFT code, r²SCAN single point, 2 runs (10 atoms): 5 s (3×3×3 k-mesh) and 22 s (5×5×5 k-mesh) on 4 vCPUs.", "Our DFT code, r²SCAN single point with band energies (10 atoms, 3×3×3 k-mesh, bands at 42 k-points): 10 s on 16 vCPUs (Intel Xeon).", "Our DFT code, r²SCAN single point with band energies, 2 runs (10 atoms): 6 s (3×3×3 k-mesh, bands at 3 k-points) and 13 s (75 k-points, bands at 4 k-points) on 4 vCPUs.", "Our DFT code, HSE06 single point with band energies (10 atoms, 3×3×3 k-mesh, bands at 1 k-point): 40 s on 16 vCPUs (Intel Xeon).", "Our DFT code, r²SCAN DFPT Γ-point phonons, permittivity and Born charges with their ground state (10 atoms, 75 k-points, further k-points of its own for the field's response): 46 s on 16 vCPUs (AMD EPYC).", "pydefect, finite-size charge corrections, 10 runs: 2 to 3 s each on 4 vCPUs, summing to 23 s.", "Its runs, timed or not, include those on the perfect crystal, and any on an element, but not those behind its hull of competing phases."]}}